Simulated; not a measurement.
{"formula": "K2(O2)Cl", "space_group": "I4/mmm", "property": "Bader charges", "method": {"name": "r²SCAN, with Bader's analysis of the density", "program": "our DFT code", "known_error": "In our tests on over 100 crystals, our DFT code's and VASP's mean charges of an element differed by 0.01 e in the median, and by about 0.3 e at most, in perchlorates, where our DFT code's match a calculation with all the electrons."}, "notes": ["A Bader charge is not an oxidation state: in a salt it's usually smaller, and in an alloy it also counts how the atoms share the space.", "Our own script averages the atoms' charges, and gives any maximum of the density on a bond between two like atoms of a non-metal or metalloid to those atoms.", "The remaining notes are on the crystal's structure and ground state.", "Where the moments lie on non-metals, the gap in r²SCAN can be far narrower than a hybrid functional's.", "r²SCAN can choose the wrong magnetic order, or give one to a crystal that really has none."], "caution": "The crystal's structure or ground state is in some doubt; see the notes after the results.", "structure": {"cell": {"a": 5.112, "c": 7.812}, "sites": [["K", "4d", 0, 0.5, 0.25], ["Cl", "2a", 0, 0, 0], ["O", "4e", 0, 0, 0.4146]], "relaxed_in": "r²SCAN", "starting_structure": "a calculated one from the Alexandria database"}, "values": {"mean_charges_e": {"K": 0.86, "Cl": -0.83, "O": -0.45}, "mean_basin_volumes_Å3": {"K": 19.7, "Cl": 32.3, "O": 15.2}}, "ground_state": {"method": "r²SCAN", "program": "our DFT code", "energy_above_hull_meV_per_atom": 43, "magnetic_order": "antiferromagnetic", "kind_of_order_is_decided_in_this_method": false}, "notes_on_the_results": {"notes": ["The remaining notes are on the crystal's structure and ground state.", "The magnetic order is undecided, since the lowest states are too close to rank with confidence.", "The pattern of the opposed spins is in doubt, since the order that was lowest in rougher runs seems to lack a change of structure by which the ground state gained. The gap depends on the order: in r²SCAN and on the same k-points, another state, with a net moment of 1.0 μB per formula unit, has a gap that is 0.23 eV narrower.", "In its magnetic order, a distortion strains the crystal by up to 1.5%, which is averaged out in the structure that is given."]}, "run_times": {"this_property": ["Our DFT code, r²SCAN single point with Bader charges (10 atoms, 256 k-points, spin-polarised): 6 s on 16 vCPUs (AMD EPYC)."]}}